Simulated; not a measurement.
{"formula": "BaSrPtAl", "space_group": "R3m", "property": "relaxed structure and formation energy", "method": {"name": "r²SCAN+rVV10", "program": "our DFT code", "known_error": "On layered crystals in our tests, it missed measured formation enthalpies by 0.08 eV per atom and volumes by 1.9% on average. Its competing phases and elements may have used any of our builds. Put on one zero, their energies agreed within 0.13 meV per atom in nine of ten, but about one magnetic run in fifty ended in another state."}, "notes": ["A learned potential took the relaxation's first steps, and DFT finished it. No distortion of lower symmetry was looked for, except any that an order of spins or orbitals brings, so the crystal may be unstable against one.", "The values with spin–orbit coupling rest on a further run, with no atom moved and the spins started along c. All the others leave it out. In our tests on six compounds, our DFT code and VASP differed by 0.01 eV per atom on average in the coupling's effect on the formation energy.", "The hull is built from a list of measured and predicted phases of these elements, in the same method. Most of those were relaxed by a learned potential and then loosely by DFT, which in a few left the potential's cell as it was.", "In our tests the cohesive energies of 22 transition metals missed by 0.4 eV per atom on average, and a compound carries its elements' errors in proportion.", "The states at the Fermi level are averaged over about 0.1 eV.", "Our list of phases has no other structure of this formula, so none was compared."], "caution": "Some of these results are doubtful; see the notes after them.", "values": {"formation_energy_eV_per_atom": -0.645, "energy_above_hull_meV_per_atom": 56, "cohesive_energy_eV_per_atom": 4.15, "band_gap_eV": 0.0, "states_at_fermi_level_per_eV_per_atom": 0.71, "unenhanced_sommerfeld_coefficient_mJ_per_K2_per_mol_of_atoms": 1.68, "density_g_per_cm3": 5.31, "volume_Å3_per_atom": 34.96, "magnetic_order": "ferromagnetic", "kind_of_order_is_decided_in_this_method": false, "net_moment_μB_per_formula_unit": 0.66, "formation_energy_with_spin_orbit_eV_per_atom": -0.635, "band_gap_with_spin_orbit_eV": 0.0, "states_at_fermi_level_with_spin_orbit_per_eV_per_atom": 0.68, "dimensions_of_bonding": 2, "is_polar": true, "nearest_neighbours_Å": {"Pt–Al": 2.52, "Sr–Al": 3.3, "Ba–Pt": 3.43}, "neighbours": {"Ba": "3 Pt at 3.43 Å, 3 Al at 3.43 Å and 6 Ba at 4.36 Å", "Sr": "3 Al at 3.30 Å and 3 Pt at 3.30 Å", "Pt": "3 Al at 2.52 Å, 3 Sr at 3.30 Å and 3 Ba at 3.43 Å", "Al": "3 Pt at 2.52 Å, 3 Sr at 3.30 Å and 3 Ba at 3.43 Å"}, "lowest_mixture_of_other_formulas": [{"formula": "SrPtAl2", "space_group": "Cmcm", "share_of_atoms": 0.5, "formation_energy_eV_per_atom": -0.863, "structure_is_by_analogy": true}, {"formula": "Ba2SrPt", "space_group": "Immm", "share_of_atoms": 0.5, "formation_energy_eV_per_atom": -0.539, "structure_is_from": "our own calculations"}], "energy_above_that_mixture_meV_per_atom": 56}, "structure": {"cell": {"a": 4.364, "c": 25.437}, "sites": [["Ba", "3a", 0, 0, 0], ["Sr", "3a", 0, 0, 0.1752], ["Pt", "3a", 0, 0, 0.7582], ["Al", "3a", 0, 0, 0.425]], "relaxed_in": "r²SCAN+rVV10", "before_relaxation": {"source": "a calculated one from the Alexandria database", "space_group": "R3m", "cell": {"a": 4.434, "c": 25.454}, "sites": [["Ba", "3a", 0, 0, 0], ["Sr", "3a", 0, 0, 0.1721], ["Pt", "3a", 0, 0, 0.7571], ["Al", "3a", 0, 0, 0.4233]]}}, "notes_on_the_results": {"notes": ["The strongest bonds, judged by their lengths, form layers, and the shortest contact between those is Ba–Sr at 4.75 Å.", "The formation energy is relative to bcc Ba, fcc Sr (ferromagnetic in r²SCAN+rVV10, unlike the real metal; the moments lower that metal by about 8 meV per Sr atom), fcc Pt and fcc Al.", "The magnetic order is undecided, since no order with opposed spins was tried. DFT often gives a metal weak moments that the real one lacks, so this one's may not be real."]}, "run_times": {"relaxation_and_ground_state": ["The learned potential PET-MAD, first guess at the structure, which DFT may not use (4 atoms): 11 s on 4 vCPUs (Intel Xeon).", "Our DFT code, r²SCAN+rVV10 single point, 4 runs (4 atoms): from 8 s (256 k-points, light settings) to 16 s (256 k-points, spin-polarised, light settings) on 4 vCPUs (AMD EPYC), summing to 52 s.", "Our DFT code, r²SCAN+rVV10 relaxation, 3 runs (4 atoms): from 22 s (1,728 k-points, 5 steps) to 53 s (1,728 k-points, spin-polarised, 5 steps) on 16 vCPUs (AMD EPYC), summing to 98 s.", "Our DFT code, r²SCAN+rVV10 relaxation (4 atoms, 338 k-points, 7 steps): 28 s on 4 vCPUs (AMD EPYC).", "Our DFT code, r²SCAN+rVV10 single point with band energies (4 atoms, 1,728 k-points, bands at 180 k-points, spin-polarised): 36 s on 16 vCPUs (AMD EPYC).", "Our DFT code, r²SCAN+rVV10 single point with density of states (4 atoms, 1,323 k-points, spin-polarised): 29 s on 16 vCPUs (AMD EPYC).", "Our DFT code, r²SCAN+rVV10+SOC single point with density of states (4 atoms, 1,323 k-points): 54 s on 16 vCPUs (AMD EPYC).", "Together these used 64 vCPU-minutes."]}}